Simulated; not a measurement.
{"formula": "Pt3Si", "space_group": "C2/m", "property": "relaxed structure and formation energy", "method": {"name": "r²SCAN", "program": "our DFT code", "known_error": "On alloys and other crystals with few anions or none in our tests, it missed measured formation enthalpies by 0.05 eV per atom and volumes by 1.5% on average."}, "notes": ["A learned potential took the relaxation's first steps, and DFT finished it. No distortion of lower symmetry was looked for, except any that an order of spins or orbitals brings, so the crystal may be unstable against one.", "The values with spin–orbit coupling rest on a further run, with no atom moved. All the others leave it out. In our tests on six compounds, our DFT code and VASP differed by 0.01 eV per atom on average in the coupling's effect on the formation energy.", "The hull is built from a list of measured and predicted phases of these elements, in the same method. Most of those were relaxed by a learned potential and then loosely by DFT, which in a few left the potential's cell as it was.", "In our tests the cohesive energies of 22 transition metals missed by 0.4 eV per atom on average, and a compound carries its elements' errors in proportion.", "The states at the Fermi level are averaged over about 0.1 eV.", "A label such as Pt1 counts that element's sites, in the structure's order.", "The formation energy is relative to fcc Pt and diamond Si."], "caution": "Some of these results are doubtful; see the notes after them.", "structure": {"cell": {"a": 7.685, "b": 7.859, "c": 5.39, "beta": 132.98}, "sites": [["Pt", "4g", 0, 0.1827, 0], ["Pt", "4h", 0, 0.2741, 0.5], ["Pt", "4i", 0.2848, 0, 0.6418], ["Si", "4i", 0.2879, 0, 0.0793]], "relaxed_in": "r²SCAN", "before_relaxation": {"source": "a calculated one from the Materials Project", "space_group": "C2/m", "cell": {"a": 7.703, "b": 7.86, "c": 5.391, "beta": 133.02}, "sites": [["Pt", "4g", 0, 0.1828, 0], ["Pt", "4h", 0, 0.2736, 0.5], ["Pt", "4i", 0.2851, 0, 0.6417], ["Si", "4i", 0.2877, 0, 0.0791]]}}, "values": {"formation_energy_eV_per_atom": -0.531, "energy_above_hull_meV_per_atom": 46, "cohesive_energy_eV_per_atom": 5.96, "band_gap_eV": 0.0, "states_at_fermi_level_per_eV_per_atom": 0.16, "unenhanced_sommerfeld_coefficient_mJ_per_K2_per_mol_of_atoms": 0.38, "density_g_per_cm3": 17.1, "volume_Å3_per_atom": 14.89, "magnetic_order": "none", "formation_energy_with_spin_orbit_eV_per_atom": -0.495, "band_gap_with_spin_orbit_eV": 0.0, "states_at_fermi_level_with_spin_orbit_per_eV_per_atom": 0.14, "dimensions_of_bonding": 3, "is_polar": false, "nearest_neighbours_Å": {"Pt–Si": 2.34}, "neighbours": {"Pt1": "2 Si at 2.42 Å (107° apart) and 9 Pt at 2.79 to 2.92 Å", "Pt2": "4 Si (2 at 2.43 and 2 at 3.14 Å, the nearest two 86° apart) and 8 Pt at 2.78 to 2.86 Å", "Pt3": "2 Si at 2.34 and 2.51 Å (107° apart) and 9 Pt at 2.78 to 2.92 Å", "Si": "11 Pt (6 at 2.34 to 2.51 and 5 at 3.05 to 3.16 Å)"}, "shortest_distances_of_other_pairs_Å": {"Si–Si": 3.32}, "lowest_mixture_of_other_formulas": [{"formula": "Pt2Si", "space_group": "I4/mmm", "share_of_atoms": 0.75, "formation_energy_eV_per_atom": -0.769, "structure_is_from": "the Materials Project"}, {"formula": "Pt", "share_of_atoms": 0.25}], "energy_above_that_mixture_meV_per_atom": 46}, "measured": ["Measured: density 17.56 g/cm³ (α, low-temperature, GePt3 type).", "Measured on Pt3Si (phase not stated): formation enthalpy -211 kJ/mol (298 K).", "Measured on Pt3Si (phase not stated): formation enthalpy -211 kJ/mol, or -0.546 eV/atom (298 K)."], "notes_on_the_results": {"notes": ["Another structure of this formula, one from the Materials Project in space group Pnma, lies 1 meV per atom below the crystal, which counts as a tie, and has nearly the same volume.", "The relaxed crystal is itself among the listed phases, one from the Materials Project, and the Materials Project or the COD lists a sample in its space group.", "No lower state came from starting with parallel spins.", "It has no gap, as the valence and conduction bands overlap, by at least 0.62 eV.", "With spin–orbit coupling it has no gap, as the valence and conduction bands overlap by at least 0.50 eV. Without it there is none, as they overlap by at least 0.62 eV. The two overlaps come from different k-points, so a change in them needn't all be the coupling's."]}, "run_times": {"relaxation_and_ground_state": ["Our DFT code, r²SCAN single point, 4 runs (8 atoms): from 13 s (75 k-points, spin-polarised) to 76 s (300 k-points, spin-polarised, light settings) on 4 vCPUs, summing to 2.1 min.", "Our DFT code, r²SCAN single point (8 atoms, 9×9×9 k-mesh): 8 s on 16 vCPUs (AMD EPYC).", "Our DFT code, r²SCAN relaxation (8 atoms, 7×7×7 k-mesh, 7 steps): 22 s on 16 vCPUs (AMD EPYC).", "Our DFT code, r²SCAN single point with band energies, 2 runs (8 atoms, 392 k-points): 14 s (bands at 476 k-points) and 22 s (bands at 1,652 k-points) on 16 vCPUs (AMD EPYC).", "Our DFT code, r²SCAN single point with band energies, 2 runs (8 atoms, 392 k-points): 16 s (bands at 31 k-points) and 18 s (bands at 30 k-points) on 4 vCPUs (AMD EPYC).", "Our DFT code, r²SCAN single point with density of states (8 atoms, 180 k-points, 1,440-point k-mesh for the density of states): 12 s on 16 vCPUs (AMD EPYC).", "Our DFT code, r²SCAN+SOC single point with density of states (8 atoms, 180 k-points, 1,440-point k-mesh for the density of states): 1.7 min on 16 vCPUs (AMD EPYC).", "Our DFT code, r²SCAN+SOC single point with band energies (8 atoms, 180 k-points, bands at 14 k-points): 16 s on 16 vCPUs (AMD EPYC).", "Together these used 62 vCPU-minutes."]}}